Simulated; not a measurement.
{"formula": "Cu2HgGeSe2S2", "space_group": "C2", "property": "surface energy and work function", "of": {"face": "(0 0 1)", "terminations": ["half a plane of Hg, with Se at 0.68 Å beneath it as cut", "half a plane of Hg, with Se at 0.68 Å beneath it as cut"]}, "method": {"name": "r²SCAN on a slab", "program": "dft", "known_error": "In our r²SCAN tests, work functions were 0.2 eV too low on average and up to 0.7 (37 faces of 16 crystals), and five elements' mean surface energies within 21% of measurement; compounds' are untested."}, "notes": ["The surface stress is rough: in our test on one face of a metal, it went from 0.8 to 1.9 N/m with the mesh and the thickness.", "The cut leaves half of one plane on each side, and a face that ends in a whole plane can have very different values.", "The cut breaks 5.9 Cu–Se (2.44 Å), 2.9 Hg–S (2.60 Å) and 2.9 Hg–Se (2.66 Å) bonds per nm², for the two new faces together.", "The slab's two sides end in the same planes, but their atoms may lie differently, so its energy and stress are their means, and any pair of numbers has one for each.", "The slab is bare and stoichiometric. A learned potential (PET-OMat) chose its cut and starting positions, from which r²SCAN relaxed it, with its middle held. A reconstruction may have been missed, and no other thickness was tried.", "The values leave out spin–orbit coupling.", "The remaining notes are on the crystal's structure and ground state.", "The ground state's two gaps alone don't show whether spin–orbit coupling has inverted the bands.", "r²SCAN puts Cu's and Ag's filled d levels too high, so such a compound's gap is typically 0.6 to 1.1 eV too narrow, and can close."], "caution": "Some of these results are doubtful; see the notes after them.", "structure": {"cell": {"a": 12.11, "b": 5.64, "c": 5.656, "beta": 117.1}, "sites": [["Cu", "4c", 0.2505, 0, 0.2803], ["Hg", "2a", 0, 0.5024, 0], ["Ge", "2b", 0, 0.0176, 0.5], ["Se", "4c", 0.1398, 0.7805, 0.8652], ["S", "4c", 0.1323, 0.234, 0.4036]], "relaxed_in": "r²SCAN", "starting_structure": "a calculated one from the Open Quantum Materials Database", "slab": {"atoms": 48, "thickness_A": 15.1, "surface_cell": {"a": 6.68, "b": 10.4, "gamma": 79.4}}}, "values": {"mean_surface_energy_J_per_m2": 0.39, "work_function_eV": null, "mean_tensile_surface_stress_averaged_over_directions_N_per_m": 0.1, "outer_atoms_move_out_from_slab_middle_A": [{"Hg": -0.98}, {"Hg": -0.97}]}, "ground_state": {"method": "r²SCAN", "program": "dft", "energy_above_hull_meV_per_atom": 19, "magnetic_order": "none"}, "notes_on_the_results": {"notes": ["The crystal has next to no gap, but the slab has one of 0.52 eV, and its Fermi level is taken at the middle of that. So its levels are unreliable, and aren't given as values.", "Relaxing moves Hg atoms by up to 1.1 Å, so the values are of a face that has rearranged, and may no longer end as it was cut.", "The atoms of so soft a crystal can stay where the learned potential left them, with forces under the limit, so the outer atoms' moves are unsure.", "Another cut of this face gives 0.42 J/m².", "Another cut of this face gives 0.51 J/m², as the mean of its two sides."]}, "run_times": {"this_property": ["The learned potential PET-OMat, first guess at the structure, which DFT may not use (8 atoms): 11 s on 4 vCPUs (AMD EPYC).", "The learned potential PET-OMat, screening and relaxations of candidate slabs, 3 runs (at most 112 atoms): from 50 s (1 face) to 5.6 min (15 faces) on 16 vCPUs, summing to 7.5 min.", "r²SCAN relaxation in a fixed cell, 6 runs (cell with vacuum): from 1.7 min (48 atoms, 24 k-points, 7 steps) to 4.7 min (48 atoms, 24 k-points, 5 steps) on 16 vCPUs, summing to 19 min.", "r²SCAN single point, 12 runs: from 50 s (24 atoms, 90 k-points, cell with vacuum) to 6.2 min (48 atoms, 54 k-points, cell with vacuum) on 16 vCPUs, summing to 29 min.", "r²SCAN single point with band energies, 4 runs (cell with vacuum): from 47 s (24 atoms, 100 k-points, bands at 28 k-points) to 2.0 min (48 atoms, 54 k-points, bands at 17 k-points) on 16 vCPUs (AMD EPYC), summing to 6.6 min.", "Together these used 17 vCPU-hours.", "These runs were for 6 cuts of its faces together."]}}